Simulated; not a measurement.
{"film": "amorphous In–Ga–Zn oxide (In:Ga:Zn = 2:1:3)", "defect": "one H in an oxygen vacancy", "method": "Plane-wave PAW DFT in VASP 6.6.1, with the potentials In_d, Ga_d_GW, Zn, O and H, at 450 eV, in a periodic amorphous cell of about 72 metal atoms, made self-consistent at the one k-point (¼, ¼, ¼). Each run begins with a rough one in PBEsol, which in a charged cell gives a BRMIX warning, as it starts from neutral atoms. Every run is a single point at a structure that r²SCAN relaxed in our DFT code, in a cell that a learned potential had quenched. A defect's structure is a minimum from a search about one site. It needn't be the lowest there, nor its charge the stable one. The cell has one defect for about 100 O, and a uniform background cancels any charge. Its O are matched to the perfect film's by the least movement, which also names any vacant site, and a distance from the defect is from the nearest of that site and its H. r²SCAN and LAK are meta-GGAs, and HSE06 is a screened hybrid. A shift is a core electron's binding energy, as XPS sees it, less its element's mean in the perfect cell. An initial-state shift has no hole, and is that of the depth of r²SCAN's 1s level, for the metals too. A shift with the hole comes from the cost in total energy of taking an electron from one atom's O 1s, In 3d, Ga 2p or Zn 2p shell and out of the cell, while the valence electrons relax, without spin, and the atoms and the other core electrons are held. That cost less the 1s level's depth is set against its mean over eight O, or two atoms of that metal, drawn at random from the perfect cell, and the difference is added to the initial-state shift. A defect's cell is aligned with the perfect one on the levels of the half of the atoms that lie furthest from the defect. The atoms described are any hydroxyl's O, the nearest metal to any H on metal and, where electrons are trapped, the nearby metal or pair of metals whose spheres gain most s electrons in r²SCAN. Beside an H, those must also match the metals that hold the electrons in our DFT code. If that leaves no O or no metal, the most changed one is added, which is that within 4 Å whose 1s level the defect moves most, up or down. In, Ga and Zn count as bonded to O within 2.65, 2.35 and 2.5 Å, and to H within 2.45, 2.2 and 2.25, and H to O within 1.3.", "film's_making": "The film is modelled by 7 cubic, periodic and stoichiometric cells of 162 atoms, with no surface and no hydrogen of their own. A learned potential cooled each from a melt, at 10 K/ps from 1,900 to 700 K, at no pressure. 3 more of this film's cells were dropped for beginning to crystallise. r²SCAN relaxed the cells to zero pressure, though a cube keeps a shear stress of about 1 GPa, and aged them: it put a vacancy (neutral, and +2) or a proton at each O, or a hydride beside each metal atom, relaxed, undid that and relaxed again, and kept any form that was over 0.04 eV lower with no O–O or metal–metal bond. A wider search can still find lower ones. A sputtered or ALD film isn't made so, and its structure may differ.", "known_errors": "An initial-state shift can have the wrong sign beside a defect: in our first 450 or so defects, r²SCAN's hole added 0.4 to 1.0 eV at a hydroxyl, and took 0.3 to 1.0 eV from a metal with trapped electrons, 0.2 ± 0.1 from a hydride's metal and 0.1 ± 0.2 from an O beside a vacancy. Beside a charged defect that was alone, with no free carriers, the shifts would be roughly 0.2 eV higher for each positive charge and lower for each negative one, which can be 100% of them, and that isn't added. The few drawn atoms leave the zero of the shifts with a hole unsure by about 0.04 eV, or 8% of a shift of 0.5 eV. In five defects' cells, a cutoff of 600 eV or four k-points moved r²SCAN's shifts by at most 0.01 eV, or 2% of their mean size. Between gases, such shifts were within about 5% of those of PySCF with all electrons, though each metal had only two or three gases. No larger cell was tried, and no second code has repeated a film.", "lab_check": "Against hydroxyls' measured O 1s shifts in eight crystalline hydroxides and oxyhydroxides, r²SCAN's were 14% (0.16 eV) off on average, mostly too small, which passes our bar of 25%. LAK's and HSE06's were 12% off. In amorphous InGaZnO₄, ZnGa₂O₄ and ZnAl₂O₄, seven separations of O 1s from a metal's line, less the same in that metal's own oxide, were 92% (0.23 eV) off in r²SCAN, which misses that bar, though the sources themselves scatter by 0.1 to 0.3 eV. The shifts of metal–metal bonds in GaSe and InSe had the right sign and were 33% too small, but are too few for a test. No shift at a vacancy or a hydride was checked.", "series": "XPS shifts: single H atoms in oxygen vacancies in amorphous In–Ga–Zn oxide (In:Ga:Zn = 2:1:3)", "cell": {"name": "cell 5, site 106", "atoms_with_no_defect": "In24 Ga12 Zn36 O90", "side_Å": 12.71, "film's_density_g/cm³": 6.06}, "charge": "+1", "hydrogen_is": "H on metal", "metals_about_the_vacant_site_in_the_perfect_film": "In2GaZn", "atoms_within_4_Å_of_the_defect_or_described_below,_by_their_numbers_in_this_cell,_xyz_in_Å": "the vacant site: -0.17 0.08 0.24; H 161: 0.00 0.00 0.00; Ga 26: -0.74 0.80 -1.24; In 18: 0.35 -2.09 0.42; In 22: 0.81 2.25 0.95; Zn 44: -2.37 -0.22 1.38; O 112: -2.49 1.11 -0.04; O 146: -1.62 -1.96 1.04; O 144: -0.11 2.55 -0.97; O 85: 2.33 -1.45 -0.07; O 156: 0.94 0.53 -2.54; O 97: 1.55 0.85 2.36; Zn 42: 1.85 -1.09 -1.98; O 133: -1.20 0.29 3.06; O 131: 0.28 -2.36 -1.89; O 115: -1.86 0.01 -2.42; O 122: 2.46 1.91 -0.49; O 106: 1.12 -1.81 2.45; Ga 32: 0.50 -0.28 3.35; Zn 48: 2.68 -0.73 1.67; O 155: -0.93 3.11 1.77; Zn 47: -2.46 3.03 0.47; In 11: 1.61 2.66 -2.36; Zn 43: -3.63 0.42 -1.60; In 5: -1.24 -1.83 -3.29", "atoms": [{"line": "O 1s of atom 112", "is": "the most changed O within 4 Å", "neighbours_(and_how_many_O_each_metal_has)": "Zn at 1.95 Å (4 O), Zn at 1.99 Å (4 O), Zn at 2.05 Å (4 O), Ga at 2.14 Å (4 O)", "from_the_defect_Å": 2.55, "in_the_perfect_film": "Zn at 1.94 Å (5 O), Zn at 1.95 Å (4 O), Zn at 1.98 Å (4 O), Ga at 2.24 Å (5 O)", "moved_from_there_Å": 0.19, "initial-state_shift_in_r²SCAN_eV": 0.24, "of_which_the_change_from_the_perfect_film_eV": 0.38, "shift_with_the_hole_eV": {"r²SCAN": 0.09, "LAK": 0.08, "HSE06": 0.05}}, {"line": "Ga 2p of atom 26", "is": "the nearest metal to an H on metal", "neighbours": "O at 1.81, 1.88, 2.14 and 2.14 Å; H at 1.65 Å; nearest metal Zn at 2.94 Å", "from_the_defect_Å": 1.65, "in_the_perfect_film": "O at 1.81, 1.87, 1.88, 2.09 and 2.24 Å; nearest metal Zn at 2.95 Å", "moved_from_there_Å": 0.12, "initial-state_shift_in_r²SCAN_eV": 0.43, "of_which_the_change_from_the_perfect_film_eV": 0.39, "shift_with_the_hole_eV": {"r²SCAN": 0.2, "LAK": 0.25, "HSE06": 0.2}}], "other_atoms_within_4_Å": {"columns": "the atom (and its neighbours), its distance from the defect in Å, its initial-state shift in r²SCAN, and the change in that from the perfect film, in eV", "rows": ["In 18 (5 O and 1 H, was 6 O) 2.16 0.07 0.12", "In 22 (5 O, was 6 O) 2.48 0.12 0.35", "Zn 44 (4 O, was 5 O) 2.49 0.16 0.02", "O 146 (InGaZn, was InGaZn2) 2.63 -0.41 -0.32", "O 144 (In3Ga) 2.73 0.17 0.23", "O 85 (In2Zn2) 2.75 0.31 0.16", "O 156 (InGaZn2) 2.76 0.28 0.04", "O 97 (InGaZn2) 2.84 0.36 0.25", "Zn 42 (4 O) 2.92 0.35 0.05", "O 133 (GaZn3) 3.01 0.41 0.28", "O 131 (In3Zn) 3.04 0.47 0.10", "O 115 (InGaZn) 3.05 -0.02 0.13", "O 122 (In3Zn) 3.15 -0.05 0.09", "O 106 (InGaZn2) 3.19 0.28 0.11", "Ga 32 (4 O) 3.21 0.34 0.15", "Zn 48 (4 O) 3.24 0.52 0.05", "O 155 (In2Zn2) 3.47 -0.28 0.13", "Zn 47 (4 O) 3.73 -0.18 0.13", "In 11 (6 O) 3.91 0.18 0.02", "Zn 43 (4 O) 3.93 -0.17 0.22", "In 5 (5 O) 3.96 0.14 0.10"]}, "initial-state_shifts_in_r²SCAN_of_the_cell's_89_O": {"mean_change_from_the_perfect_film_of_the_12_within_4_Å_eV": 0.13, "greatest_eV": {"here": 0.68, "at_the_same_sites_in_the_perfect_film": 0.69}, "number_over_+0.8_eV": {"here": 0, "at_the_same_sites_in_the_perfect_film": 0}}, "rough_addition_to_the_shifts_beside_the_defect_if_it_were_alone,_with_no_background_or_free_carriers,_as_a_point_charge_in_the_film's_calculated_static_permittivity_eV": 0.18, "mean_seconds_for_one_hole_on_16_vCPUs,_with_the_last_two_starting_from_r²SCAN's_orbitals": {"the start in PBEsol": 194, "r²SCAN": 320, "LAK": 362, "HSE06": 1786}, "run_times": ["r²SCAN ground state, with core levels and field gradients, in VASP, 2 runs (162 atoms): 600 to 712 s each on 16 vCPUs (AMD EPYC, Intel Xeon).", "single points with a core hole in r²SCAN, then LAK, then HSE06, in VASP, 2 runs (162 atoms): 2,248 to 3,080 s each on 16 vCPUs (Intel Xeon).", "LAK ground state, with core levels and field gradients, in VASP (162 atoms): 959 s on 16 vCPUs (AMD EPYC).", "HSE06 ground state, with core levels and field gradients, in VASP (162 atoms): 2,902 s on 16 vCPUs (AMD EPYC)."]}